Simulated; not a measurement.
{"material": "amorphous SiO₂/largely crystalline HfO₂ with an oxide layer of 50% Sn and 50% Te", "family": "dipole layers between amorphous silica and largely crystalline hafnia", "design": {"dopant": "Sn", "codopant": "Te", "share": 50}, "added_cations_1e14_per_cm2": {"Sn": 3.63, "Te": 3.63}, "method": "Learned potentials made this structure. NEP89 quenched the two films, and PET-MAD relaxed them, and then, with every mass set to 25 u, melted the middle of the stack at 5000 K, held it at 3200 K for 4.5 ps, cooled it to 1400 K in 9 ps and then to 100 K, and relaxed it. r²SCAN at 500 eV (PAW, Γ point, dipole correction) then relaxed it for up to 12 steps, towards 0.12 eV/Å. Atoms tagged 0 stayed where the potentials put them, and those tagged 2 moved as one body. The undoped stacks' and crystalline oxides' values were calculated beforehand in the DFT code, with the same PAW files. A threshold shift is the vacuum step of a blank, which is the same stack with a layer of HfO₂, less this stack's.", "check_against_measurements": "This method missed its check: for six elements, differences between mean shifts were 0.32 V off, where 0.25 was allowed and predicting no change gives 0.44. That supports a large change's direction, and not its size. The other quantities are unchecked. No measured shift was compared for Sn. No measured shift was compared for Te.", "limits": "There is no silicon channel, gate metal or fixed charge, and the layer was put at the interface by hand. The potentials have no explicit long-range electrostatics. PET-MAD's energies favour large dipoles more than r²SCAN's do, so it probably exaggerates differences between layers. The slab's free faces can set its gap. The melt's height is fixed by an assumed volume for each oxide, which the added thickness mostly repeats.", "note": "This is one small glass. Its step scatters from glass to glass by 0.6 to 1.2 V, depending on the layer, so only the mean of many is a prediction. A state's shares are as the DFT code divides it among the atoms, and another division would give other shares.", "zero_of_the_shifts": "The blank only adds HfO₂ to HfO₂, which should shift nothing, yet its vacuum step lies 0.26 ± 0.05 V from that of the stack with no layer, for an unknown cause. So the zero of these shifts is unsure by about that much, and those from the blank were mostly more negative than the measured ones.", "threshold_shift_of_all_cells_V": {"mean": -0.39, "standard_error": 0.078, "cells": 126, "mean_from_the_stack_with_no_layer": -0.134}, "r2SCAN": {"vacuum_step_hafnia_less_silica_eV": -0.839, "slab_gap_eV": 2.75, "highest_filled_state_shares": {"O": 0.95, "Si": 0.0, "Hf": 0.05, "Sn": 0.0, "Te": 0.0}, "lowest_empty_state_shares": {"O": 0.58, "Si": 0.02, "Hf": 0.02, "Sn": 0.33, "Te": 0.05}, "threshold_shift_V": -1.022, "largest_force_left_eV_per_angstrom": 0.022, "dopants": {"Sn": {"effective_coordination_number": 4.66, "oxygen_bond_angstrom": 2.005, "share_of_its_oxygens_on_Si": 0.41, "share_of_its_oxygens_on_Hf": 0.53}, "Te": {"effective_coordination_number": 3.28, "oxygen_bond_angstrom": 1.904, "share_of_its_oxygens_on_Si": 0.62, "share_of_its_oxygens_on_Hf": 0.23}}, "Si_O_Si_bridges": 39, "oxygens_on_one_Si": 18, "O_O_bonds": 0}, "structure_from_the_learned_potentials": {"cell_angstrom": [10.5, 10.5, 30.0], "elements": "O O O O Si O Si O O O O O Si O O Si Si Si O Si Si O O O Si O Si O O Si O O O Si O O O O O Si Si O O Si O O O O O Si Si O O O O O O Si Si O Si O O O Si Si O O Si O O Si O Hf Hf O O O O O O O O O O O O Hf O O Hf Hf O O O Hf Hf O O Hf O Hf Hf O Hf Hf Hf Hf O O Hf O Hf O O O O O O O O O O Hf O O O O Hf Hf Hf Hf O O O O Hf O Hf O O Hf O O O O O Sn O Sn Te Sn O O O O O O O Te O O O Te Sn O Te O", "tags": "010011110010000101000110111100010010000011101100100010111111000110101101212112222211122112221222111211121121112222121111211121222112122222212111111111111111111111111111", "positions_angstrom": [[7.958, 3.794, 7.795], [6.118, 8.58, 10.225], [5.118, 6.359, 5.495], [9.864, 5.05, 6.244], [2.89, 9.727, 9.67], [0.727, 2.826, 9.864], [2.723, 4.974, 11.044], [6.342, 10.141, 12.401], [9.252, 0.925, 7.946], [0.346, 1.408, 5.814], [3.54, 6.352, 10.838], [6.62, 9.999, 7.809], [1.799, 3.466, 8.758], [5.679, 4.941, 7.584], [5.818, 0.955, 5.636], [5.31, 9.312, 16.395], [1.825, 1.175, 6.491], [6.137, 8.642, 11.859], [1.164, 7.209, 6.702], [4.845, 2.131, 6.187], [5.746, 4.946, 5.951], [7.854, 2.808, 11.912], [8.395, 0.7, 16.692], [1.703, 10.051, 6.497], [0.871, 1.378, 10.55], [4.814, 7.974, 12.505], [7.755, 6.246, 11.678], [5.3, 2.801, 12.134], [5.318, 7.782, 7.825], [0.31, 5.913, 7.276], [3.46, 8.271, 6.15], [3.18, 4.256, 12.421], [8.858, 8.914, 8.976], [5.643, 9.071, 8.758], [2.93, 8.942, 11.051], [2.117, 8.838, 8.575], [7.311, 4.863, 5.486], [4.976, 3.59, 5.435], [1.847, 2.175, 7.779], [2.095, 8.552, 6.977], [9.293, 7.437, 9.562], [0.574, 0.718, 16.945], [7.617, 0.533, 10.049], [9.296, 1.217, 6.317], [7.361, 7.676, 12.369], [2.981, 4.015, 9.74], [4.357, 10.012, 9.076], [9.771, 6.56, 8.301], [10.363, 7.62, 10.802], [6.4, 3.652, 8.268], [5.002, 7.804, 6.225], [8.697, 2.614, 5.741], [10.082, 0.406, 10.376], [8.28, 0.032, 5.768], [5.463, 0.151, 17.275], [8.022, 6.583, 10.115], [1.121, 5.284, 11.28], [8.92, 0.026, 9.243], [6.536, 3.605, 11.433], [2.23, 7.268, 12.913], [6.719, 10.214, 6.172], [3.318, 1.574, 5.913], [5.481, 2.404, 7.697], [4.921, 3.926, 14.478], [9.655, 1.638, 17.016], [8.514, 4.124, 6.299], [2.18, 0.637, 9.986], [6.064, 8.851, 5.547], [4.194, 3.291, 13.2], [6.556, 5.164, 11.893], [1.253, 4.799, 8.008], [3.375, 7.627, 11.861], [6.291, 2.45, 22.742], [8.601, 9.492, 20.432], [7.756, 2.447, 24.134], [3.724, 8.971, 16.078], [2.287, 7.738, 20.763], [1.038, 5.95, 22.745], [1.038, 9.454, 22.741], [1.04, 2.453, 22.751], [9.014, 9.463, 22.544], [3.802, 7.704, 24.5], [10.135, 0.808, 20.88], [7.631, 7.689, 20.694], [4.717, 6.006, 18.811], [6.608, 4.196, 24.564], [3.765, 9.464, 22.545], [0.884, 0.716, 19.299], [2.193, 6.2, 18.783], [3.8, 4.202, 24.511], [5.178, 7.698, 23.035], [7.76, 5.947, 24.133], [7.031, 9.475, 19.048], [1.363, 7.703, 24.553], [9.016, 2.451, 22.552], [5.172, 0.7, 23.034], [6.104, 4.23, 19.115], [2.367, 0.752, 20.733], [5.723, 7.813, 17.05], [10.422, 0.703, 23.036], [4.889, 0.561, 20.693], [6.136, 7.659, 19.214], [3.419, 9.459, 20.461], [6.613, 7.698, 24.56], [3.532, 6.055, 20.471], [6.119, 0.891, 19.031], [7.76, 9.452, 24.13], [3.418, 2.526, 20.416], [9.971, 9.444, 18.961], [2.382, 4.362, 20.602], [2.51, 5.95, 24.13], [6.287, 9.449, 22.745], [2.509, 2.451, 24.139], [9.048, 4.202, 24.507], [4.895, 4.29, 20.862], [1.356, 0.7, 24.563], [1.85, 2.517, 19.018], [1.013, 4.35, 17.034], [4.261, 8.63, 18.833], [9.066, 5.591, 12.333], [9.047, 0.7, 24.509], [7.284, 5.97, 18.895], [7.588, 4.216, 20.667], [8.696, 5.962, 20.408], [6.605, 0.7, 24.559], [10.118, 7.715, 20.931], [3.798, 0.703, 24.507], [1.36, 4.204, 24.565], [10.425, 7.703, 23.032], [1.003, 4.422, 19.103], [3.507, 7.338, 17.386], [10.424, 4.2, 23.039], [10.133, 6.04, 18.964], [9.015, 5.953, 22.548], [9.052, 7.704, 24.501], [3.768, 5.948, 22.548], [2.509, 9.455, 24.129], [3.765, 2.455, 22.553], [5.172, 4.196, 23.039], [1.955, 9.554, 18.961], [6.289, 5.946, 22.748], [0.8, 7.81, 19.287], [4.945, 7.65, 20.958], [10.152, 4.04, 20.688], [8.874, 0.507, 13.564], [6.32, 3.586, 9.851], [6.358, 9.425, 15.117], [1.013, 9.447, 16.021], [9.817, 2.153, 18.553], [7.811, 0.861, 11.968], [0.311, 6.574, 12.466], [8.2, 10.009, 15.133], [4.741, 2.546, 18.946], [9.644, 2.809, 15.866], [9.734, 8.817, 15.392], [3.855, 5.912, 16.014], [1.015, 1.588, 12.17], [0.626, 4.666, 14.219], [6.064, 4.325, 16.967], [1.462, 1.728, 13.98], [7.272, 2.558, 18.804], [1.45, 7.846, 17.029], [3.332, 1.981, 13.722], [5.59, 5.392, 15.552], [8.689, 2.499, 20.436], [1.654, 10.395, 14.355], [10.175, 4.696, 15.793], [7.611, 0.807, 20.604]]}, "structure_after_r2SCAN": {"cell_angstrom": [10.5, 10.5, 30.0], "elements": "O O O O Si O Si O O O O O Si O O Si Si Si O Si Si O O O Si O Si O O Si O O O Si O O O O O Si Si O O Si O O O O O Si Si O O O O O O Si Si O Si O O O Si Si O O Si O O Si O Hf Hf O O O O O O O O O O O O Hf O O Hf Hf O O O Hf Hf O O Hf O Hf Hf O Hf Hf Hf Hf O O Hf O Hf O O O O O O O O O O Hf O O O O Hf Hf Hf Hf O O O O Hf O Hf O O Hf O O O O O Sn O Sn Te Sn O O O O O O O Te O O O Te Sn O Te O", "tags": "010011110010000101000110111100010010000011101100100010111111000110101101212112222211122112221222111211121121112222121111211121222112122222212111111111111111111111111111", "positions_angstrom": [[7.958, 3.794, 7.795], [6.122, 8.556, 10.209], [5.118, 6.359, 5.495], [9.864, 5.05, 6.244], [2.892, 9.729, 9.678], [0.716, 2.825, 9.842], [2.716, 4.982, 11.046], [6.254, 10.169, 12.326], [9.252, 0.925, 7.946], [0.346, 1.408, 5.814], [3.512, 6.367, 10.81], [6.62, 9.999, 7.809], [1.799, 3.466, 8.758], [5.679, 4.941, 7.584], [5.818, 0.955, 5.636], [5.32, 9.395, 16.229], [1.825, 1.175, 6.491], [6.122, 8.645, 11.842], [1.164, 7.209, 6.702], [4.845, 2.131, 6.187], [5.746, 4.946, 5.951], [7.915, 2.816, 11.886], [8.444, 0.839, 16.572], [1.703, 10.051, 6.497], [0.88, 1.376, 10.528], [4.818, 7.942, 12.492], [7.774, 6.268, 11.695], [5.38, 2.764, 12.088], [5.318, 7.782, 7.825], [0.31, 5.913, 7.276], [3.46, 8.271, 6.15], [3.254, 4.249, 12.385], [8.858, 8.914, 8.976], [5.643, 9.071, 8.758], [2.924, 8.949, 11.062], [2.117, 8.838, 8.575], [7.311, 4.863, 5.486], [4.976, 3.59, 5.435], [1.847, 2.175, 7.779], [2.095, 8.552, 6.977], [9.308, 7.44, 9.567], [0.638, 0.826, 16.742], [7.647, 0.542, 10.047], [9.296, 1.217, 6.317], [7.362, 7.704, 12.363], [2.972, 4.013, 9.743], [4.357, 10.012, 9.076], [9.771, 6.56, 8.301], [10.388, 7.603, 10.784], [6.4, 3.652, 8.268], [5.002, 7.804, 6.225], [8.697, 2.614, 5.741], [10.139, 0.364, 10.329], [8.28, 0.032, 5.768], [5.455, 0.239, 17.103], [8.044, 6.576, 10.128], [1.126, 5.278, 11.331], [8.943, 0.021, 9.246], [6.597, 3.617, 11.418], [2.26, 7.241, 12.939], [6.719, 10.214, 6.172], [3.318, 1.574, 5.913], [5.481, 2.404, 7.697], [4.921, 3.817, 14.453], [9.731, 1.761, 16.842], [8.514, 4.124, 6.299], [2.214, 0.658, 9.986], [6.064, 8.851, 5.547], [4.24, 3.226, 13.123], [6.587, 5.165, 11.911], [1.253, 4.799, 8.008], [3.369, 7.624, 11.859], [6.35, 2.568, 22.542], [8.663, 9.597, 20.233], [7.815, 2.565, 23.934], [3.729, 9.041, 15.915], [2.341, 7.849, 20.566], [1.097, 6.068, 22.545], [1.098, 9.572, 22.542], [1.1, 2.571, 22.552], [9.073, 9.581, 22.344], [3.861, 7.822, 24.301], [10.191, 0.937, 20.673], [7.684, 7.803, 20.503], [4.796, 6.081, 18.616], [6.668, 4.313, 24.364], [3.824, 9.582, 22.345], [0.964, 0.835, 19.114], [2.275, 6.277, 18.611], [3.86, 4.32, 24.311], [5.237, 7.816, 22.835], [7.82, 6.065, 23.933], [7.098, 9.58, 18.836], [1.423, 7.821, 24.354], [9.076, 2.569, 22.352], [5.231, 0.818, 22.834], [6.185, 4.341, 18.922], [2.426, 0.853, 20.541], [5.76, 7.897, 16.855], [10.482, 0.821, 22.836], [4.95, 0.667, 20.464], [6.205, 7.764, 19.015], [3.486, 9.556, 20.255], [6.673, 7.816, 24.36], [3.605, 6.152, 20.286], [6.193, 1.007, 18.818], [7.82, 9.57, 23.931], [3.504, 2.623, 20.217], [10.041, 9.557, 18.77], [2.449, 4.454, 20.426], [2.57, 6.068, 23.931], [6.347, 9.567, 22.545], [2.568, 2.569, 23.939], [9.107, 4.32, 24.308], [4.964, 4.402, 20.663], [1.416, 0.818, 24.363], [1.959, 2.619, 18.812], [1.085, 4.447, 16.856], [4.291, 8.669, 18.63], [9.072, 5.624, 12.384], [9.107, 0.817, 24.309], [7.363, 6.086, 18.702], [7.66, 4.325, 20.467], [8.765, 6.083, 20.216], [6.664, 0.818, 24.36], [10.165, 7.829, 20.722], [3.858, 0.821, 24.307], [1.419, 4.322, 24.366], [10.485, 7.821, 22.832], [1.076, 4.502, 18.943], [3.574, 7.354, 17.204], [10.484, 4.318, 22.84], [10.212, 6.135, 18.773], [9.074, 6.071, 22.348], [9.112, 7.822, 24.301], [3.827, 6.066, 22.348], [2.569, 9.573, 23.929], [3.825, 2.573, 22.353], [5.232, 4.314, 22.839], [2.022, 9.673, 18.732], [6.348, 6.064, 22.549], [0.872, 7.908, 19.1], [5.004, 7.767, 20.753], [10.217, 4.15, 20.502], [8.875, 0.462, 13.493], [6.349, 3.609, 9.846], [6.407, 9.52, 14.983], [1.141, 9.506, 15.923], [9.924, 2.315, 18.361], [7.749, 0.871, 11.966], [0.328, 6.591, 12.493], [8.269, 10.02, 15.117], [4.83, 2.664, 18.746], [9.72, 2.925, 15.679], [9.826, 8.876, 15.372], [3.938, 5.932, 15.824], [0.98, 1.627, 12.14], [0.662, 4.846, 14.104], [6.198, 4.428, 16.773], [1.53, 1.732, 13.907], [7.361, 2.669, 18.598], [1.518, 7.865, 16.875], [3.379, 1.894, 13.547], [5.636, 5.376, 15.325], [8.753, 2.608, 20.248], [1.681, 10.398, 14.21], [10.216, 4.812, 15.682], [7.672, 0.917, 20.397]]}, "run_times": ["melt and quench of 2 cells with the learned potential PET-MAD, 64 runs (168 atoms): 2,907 to 5,144 s each on 4 vCPUs (AMD EPYC).", "r²SCAN relaxation, 128 runs (168 atoms): 144 to 926 s each on 16 vCPUs (AMD EPYC, Intel Xeon).", "HSE06 single point, 4 runs (168 atoms): 432 to 620 s each on 16 vCPUs (AMD EPYC)."]}